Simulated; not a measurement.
{"formula": "YAuAs2", "space_group": "Cmce", "property": "electric field gradients and quadrupole couplings", "method": {"name": "r²SCAN", "program": "dft", "known_error": "These runs use's own PAW data, which differ from the ground state's."}, "notes": ["The gradients are for atoms at rest. Vzz is the tensor's principal value of largest size. A coupling is the size of eQVzz/h, for the isotope's tabulated quadrupole moment Q (Stone, IAEA, INDC(NDS)-0833, 2021). A site's number counts its element's sites in the structure's order.", "Spin–orbit coupling is left out, which can move the gradients at and beside Au. In our tests it moved some heavy elements' by next to nothing, and Bi's in Bi₂Se₃ by over half."], "caution": "Some of these results are doubtful; see the notes after them.", "values": {"sites": {"Y": {"Vzz_1e21_V_per_m2": 3.23, "asymmetry": 0.14}, "Au": {"Vzz_1e21_V_per_m2": 7.85, "asymmetry": 0.45, "Vzz_axis": "at 64° to its shortest bond (to As)", "isotope": "197Au", "quadrupole_coupling_size_MHz": 104, "highest_NQR_line_MHz": 53.6}, "As1": {"Vzz_1e21_V_per_m2": -29.6, "asymmetry": 0.04, "isotope": "75As", "quadrupole_coupling_size_MHz": 222, "highest_NQR_line_MHz": 111}, "As2": {"Vzz_1e21_V_per_m2": 19.9, "asymmetry": 0.01, "isotope": "75As", "quadrupole_coupling_size_MHz": 150, "highest_NQR_line_MHz": 74.8}}}, "structure": {"cell": {"a": 5.647, "b": 5.657, "c": 20.595}, "sites": [["Y", "8f", 0, 0.2381, 0.1155], ["Au", "8e", 0.25, 0.4576, 0.25], ["As", "8d", 0.2754, 0, 0], ["As", "8f", 0, 0.24, 0.3454]], "relaxed_in": "r²SCAN", "starting_structure": "a guess, made by putting other elements into another crystal's structure, and relaxing or resizing it with learned potentials"}, "ground_state": {"method": "r²SCAN", "program": "dft", "energy_above_hull_meV_per_atom": 101, "magnetic_order": "none"}, "notes_on_the_results": {"notes": ["By Löwdin's projections in the DFT code, Au's d orbitals hold 9.70 electrons, and dxy + dx²−y² − (dxz + dyz)/2 − dz² is +0.01, with z along the axis of Vzz. These counts move charge from anions to cations, so they compare only between sites with like neighbours, and to about 0.03 electron. A positive imbalance makes Vzz more positive, but uneven p orbitals, which aren't counted, often outweigh it.", "The gradient at Au is less sure than the known error says. Those of linear gold(I) were 11 to 38% too small, and those of square-planar gold(III) up to 1.9 mm/s off, most of all where the measured one is near zero.", "At Y, As1 and As2, a coarser mesh of k-points may change the gradient by up to a quarter, or by 0.04 × 10²¹ V/m² where it is small."]}, "run_times": {"this_property": ["r²SCAN single point with electric field gradients (16 atoms, 576 k-points): 2.5 min on 4 vCPUs (Intel Xeon).", "r²SCAN single point with electric field gradients on a coarser k-mesh as a check (16 atoms, 324 k-points): 71 s on 4 vCPUs (Intel Xeon).", "r²SCAN single point (16 atoms, 324 k-points): 47 s on 16 vCPUs (Intel Xeon).", "Together these used 27 vCPU-minutes."]}}